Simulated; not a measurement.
{"formula": "Ta2FePt6", "space_group": "C2/m", "property": "relaxed structure and formation energy", "method": {"name": "r²SCAN", "program": "our DFT code", "known_error": "On magnetic metals in our tests, it missed measured formation enthalpies by 0.08 eV per atom and volumes by 2% on average. Its competing phases and elements may have used any of our builds. Put on one zero, their energies agreed within 0.13 meV per atom in nine of ten, but about one magnetic run in fifty ended in another state."}, "notes": ["A learned potential took the relaxation's first steps, and DFT finished it. No distortion of lower symmetry was looked for, except any that an order of spins or orbitals brings, so the crystal may be unstable against one.", "The values with spin–orbit coupling rest on a further run, with no atom moved and the spins started along c. All the others leave it out. In our tests on six compounds, our DFT code and VASP differed by 0.01 eV per atom on average in the coupling's effect on the formation energy.", "The hull is built from a list of measured and predicted phases of these elements, in the same method. Most of those were relaxed by a learned potential and then loosely by DFT, which in a few left the potential's cell as it was.", "In our tests the cohesive energies of 22 transition metals missed by 0.4 eV per atom on average, and a compound carries its elements' errors in proportion.", "The states at the Fermi level are averaged over about 0.1 eV.", "A label such as Pt1 counts that element's sites, in the structure's order.", "The formation energy is relative to bcc Ta, ferromagnetic bcc Fe and fcc Pt.", "Our list of phases has no other structure of this formula, so none was compared.", "r²SCAN puts the magnetic metals Cr, Fe and Co too low in energy beside many of their compounds, so one that has been made can seem unstable, most of all where that element is among its competing phases. In our tests, the formation energies of CoSb, Co₂P, Zr₂Co, HfCo₂, FeGe, FeSi and Cr₃Si lay about 0.1 to 0.2 eV per atom above measured ones, but those of Pt's alloys with Cr or Fe (CrPt₃, FePt, FePt₃ and Fe₃Pt) lay about as far below.", "r²SCAN can give a metal moments that are too large, or that the real one lacks, and can choose the wrong order."], "values": {"formation_energy_eV_per_atom": -0.594, "energy_above_hull_meV_per_atom": 97, "cohesive_energy_eV_per_atom": 6.67, "band_gap_eV": 0.0, "states_at_fermi_level_per_eV_per_atom": 0.42, "unenhanced_sommerfeld_coefficient_mJ_per_K2_per_mol_of_atoms": 1.0, "density_g_per_cm3": 19.06, "volume_Å3_per_atom": 15.38, "magnetic_order": "antiferromagnetic", "kind_of_order_is_decided_in_this_method": true, "net_moment_μB_per_formula_unit": 0.0, "formation_energy_with_spin_orbit_eV_per_atom": -0.577, "band_gap_with_spin_orbit_eV": 0.0, "states_at_fermi_level_with_spin_orbit_per_eV_per_atom": 0.44, "dimensions_of_bonding": 3, "is_polar": false, "nearest_neighbours_Å": {"Ta–Pt": 2.66, "Pt–Pt": 2.67, "Fe–Pt": 2.7}, "neighbours": {"Ta": "9 Pt at 2.66 to 2.84 Å, 2 Fe at 2.74 Å and 1 Ta at 3.03 Å [cuboctahedron]", "Fe": "8 Pt (4 at 2.70, 2 at 2.74 and 2 at 2.79 Å) and 4 Ta at 2.74 Å [cuboctahedron]", "Pt1": "7 Pt at 2.67 to 2.94 Å, 4 Ta (2 at 2.73 and 2 at 2.84 Å) and 1 Fe at 2.74 Å [cuboctahedron]", "Pt2": "3 Ta (2 at 2.69 and 1 at 2.82 Å), 8 Pt at 2.76 to 2.97 Å and 1 Fe at 2.79 Å [cuboctahedron]", "Pt3": "2 Ta at 2.66 and 2.77 Å, 2 Fe at 2.70 Å and 8 Pt at 2.76 to 2.97 Å [cuboctahedron]"}, "shortest_distances_of_other_pairs_Å": {"Fe–Fe": 3.85}, "lowest_mixture_of_other_formulas": [{"formula": "TaPt3", "space_group": "P2_1/m", "share_of_atoms": 0.741, "formation_energy_eV_per_atom": -0.769, "structure_is_from": "the Materials Project"}, {"formula": "Fe3Pt", "space_group": "Pm-3n", "share_of_atoms": 0.148, "formation_energy_eV_per_atom": -0.207, "structure_is_from": "Alexandria"}, {"formula": "TaPt2", "space_group": "Cmcm", "share_of_atoms": 0.111, "formation_energy_eV_per_atom": -0.817, "structure_is_from": "the Materials Project"}], "energy_above_that_mixture_meV_per_atom": 97}, "structure": {"cell": {"a": 11.969, "b": 3.847, "c": 6.359, "beta": 109.05}, "sites": [["Ta", "4i", 0.4397, 0, 0.6756], ["Fe", "2a", 0, 0, 0], ["Pt", "4i", 0.1012, 0, 0.6702], ["Pt", "4i", 0.2194, 0, 0.3336], ["Pt", "4i", 0.3412, 0, 0.9953]], "relaxed_in": "r²SCAN", "before_relaxation": {"source": "a calculated one from the Alexandria database", "space_group": "C2/m", "cell": {"a": 12.04, "b": 3.876, "c": 6.371, "beta": 108.92}, "sites": [["Ta", "4i", 0.4419, 0, 0.6805], ["Fe", "2a", 0, 0, 0], ["Pt", "4i", 0.1022, 0, 0.6691], ["Pt", "4i", 0.218, 0, 0.3337], ["Pt", "4i", 0.3406, 0, 0.9953]]}}, "notes_on_the_results": {"notes": ["The Fe₃Pt in the mixture lies 52 meV per atom below a measured form, which is in space group Pm-3m (COD 1523353)."]}, "run_times": {"relaxation_and_ground_state": ["The learned potential PET-OMat, first guess at the structure, which DFT may not use (9 atoms): 17 s on 4 vCPUs (Intel Xeon).", "Our DFT code, r²SCAN single point, 3 runs (9 atoms): from 25 s (225 k-points, light settings) to 33 s (225 k-points, spin-polarised, light settings) on 4 vCPUs (Intel Xeon), summing to 85 s.", "Our DFT code, r²SCAN single point, 12 runs (spin-polarised): from 5 s (9 atoms, 240 k-points, light settings) to 43 s (9 atoms, 800 k-points) on 16 vCPUs, summing to 4.3 min.", "Our DFT code, r²SCAN relaxation, 2 runs (spin-polarised): 23 s (18 atoms, 144 k-points, 5 steps) and 27 s (9 atoms, 288 k-points, 6 steps) on 16 vCPUs.", "Our DFT code, r²SCAN single point with band energies (18 atoms, 400 k-points, bands at 239 k-points, spin-polarised): 1.9 min on 16 vCPUs (Intel Xeon).", "Our DFT code, r²SCAN single point with density of states (18 atoms, 108 k-points, 864-point k-mesh for the density of states, spin-polarised): 58 s on 16 vCPUs (Intel Xeon).", "Our DFT code, r²SCAN+SOC single point with density of states (18 atoms, 108 k-points, 864-point k-mesh for the density of states): 5.7 min on 16 vCPUs (Intel Xeon).", "Together these used 3.8 vCPU-hours."]}}